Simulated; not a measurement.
{"material": "Cr(110) on PbWO₄(001) (scheelite structure)", "family": "metal films on oxides and halides", "design": {"metal": "Cr(110)", "substrate": "PbWO4(001)"}, "interface": "Cr(110) on PbWO₄(001) (scheelite structure)", "metal_structure": "bcc", "model": "A clean film on a clean face, at 0 K. It is strained to a common cell with at least six of its atoms to a layer, and never to a smaller one or a multiple of that, even where the two lattices match, so it usually meets the face at many different sites. The work of adhesion is the work to part them, or twice the metal's surface energy if that is less. The contact angle follows from it by the Young–Dupré equation.", "method": "r²SCAN+rVV10 with PAW at 450 eV, in our DFT code. The learned potential PET-MAD searched for the face's reconstruction and the film's placing, and DFT relaxed the lowest that it found, with the ceramic's lower half held and the film's outer layers rigid. There is no dipole correction. Each material's crystal and surface energy, and an insulator's band edges, were calculated once beforehand, and aren't among this design's timed runs.", "check_against_measurements": {"summary": "The work of adhesion was compared with published wetting, mostly read at second hand (Harding 1970, Ogino 1973, Li 1992, Gladkikh 2015, and others). Nearly all is of liquid drops, whose works were divided by 0.78, the median ratio of the liquids' measured tensions to the calculated surface energies. On 46 pairs, changes were 0.73 J/m² off, against 0.84 for predicting none, but changes of substrate alone were no better than predicting none, and Fe, Co and Ni on silica came out about 1 J/m² too low. So the least change is supported only for a change of metal. A single contact angle, fitted to all pairs, does better, at 0.60. Pairs that reacted in the laboratory were left out, though some are allowed here, such as Ti on MgO. The angle was not scored, and the height and the barrier are unchecked. Three pairs that were found later, on Y₂O₃ and BaTiO₃, were missed by 0.4 to 0.6 J/m², and leave those figures nearly as they are. Only 16 of the listed crystals were compared, so the rest are unchecked, as are films of Sb, Bi and compounds.", "properties": {"work of adhesion": {"bar": "missed, with an error in a change of 0.73 J/m² where at most 0.45 was allowed, and 73% of signs right where 80% were needed", "least_change_taken_as_resolved": "0.8 J/m²"}}, "failed": {"a work of adhesion's change between two substrates": "an error in a change of 0.68 J/m², against a bar of 0.45 and 0.60 for predicting no change"}}, "known_limit": "The work to part is the strained film's, while the metal's surface energy is the unstrained one. The contact angle, the cap on the work of adhesion and any interface energy therefore mix the two, and may be biased where the strain changes the film's area by over 5%, as it does in this cell. The size of that bias wasn't calculated.", "warnings": ["This method makes chromium far too magnetic, with 2.4 to 2.8 μB inside test films and a lattice constant of 2.945 Å in our DFT code, and 2.7 μB and 2.950 Å for the crystal in VASP, against a measured 0.62 μB and 2.884 Å (as quoted by Harris-Lee et al. 2021, arXiv:2103.02532). Held nonmagnetic, in cells of other strains, its surface energy was a quarter higher, and its work to part about 0.1 J/m² higher on three oxides and 1.0 higher on one nitride. So its values needn't be real chromium's.", "The pair was screened for reactions by a potential with no spin, which can miss this metal's.", "There is no Hubbard U, and no spin unless the metal is a magnet, so electrons that pass to the oxide's cations are poorly described.", "There is no spin–orbit coupling, which weakens the bonds of metallic bismuth, and lowers the conduction edge of a compound of lead or bismuth."], "caution": "Some of these results are doubtful; see the notes after them.", "work_of_adhesion_J_per_m2": 1.5, "work_to_part_J_per_m2": 1.5, "work_to_part_before_sides_relax_J_per_m2": 2.69, "work_to_part_by_PET_MAD_J_per_m2": 1.53, "given_back_as_sides_relax_J_per_m2": {"film": 0.08, "ceramic": 1.11}, "contact_angle_degrees": 121, "metal_surface_energy_J_per_m2": 3.13, "ceramic_surface_energy_mean_of_both_faces_J_per_m2": 0.52, "first_layer_above_highest_ceramic_atom_angstrom": 1.35, "first_layer_to_nearest_ceramic_atom": {"Cr–O": {"least_angstrom": 1.94, "mean_angstrom": 2.24, "film_atoms": 18, "film_atoms_near_the_least": 15, "near_means_within_angstrom": 0.35}, "Cr–Pb": {"least_angstrom": 2.86, "mean_angstrom": 3.47, "film_atoms": 18, "film_atoms_near_the_least": 6, "near_means_within_angstrom": 0.35}, "Cr–W": {"least_angstrom": 2.73, "mean_angstrom": 3.34, "film_atoms": 18, "film_atoms_near_the_least": 8, "near_means_within_angstrom": 0.35}}, "in_the_top_angstrom_of_a_cell_of_the_bare_face": "2 O and 1 Pb", "area_angstrom2": 118.9, "film_principal_strains": [0.0689, 0.0077], "angle_as_laid_between_film_shortest_in_plane_bond_and_face_shortest_repeat_degrees": 0.0, "k_mesh": [5, 1, 1], "electron_barrier_with_HSE06_edges_eV": 1.11, "ceramic_HSE06_gap_on_its_mesh_eV": 4.36, "barrier_range_over_the_middle_atoms_eV": 0.55, "barrier_definition": "The bulk's HSE06 conduction edge, lined up on the electrostatic potential at the slab's middle atoms, less the slab's r²SCAN+rVV10 Fermi level. The range is the span of those atoms' line-ups. That span is between single sites of a thin, relaxed slab, and isn't the mean's error. In 173 test designs the innermost atoms alone moved the mean by at most about 0.25 eV.", "bulk_HSE06_and_r2SCAN_edges_seconds_on_16_CPUs": 376, "crystals": ["PbWO₄ is indexed in I41/a, with a = 5.452 Å, c = 11.933 Å, as DFT relaxed it. It started from the Crystallography Open Database's entry 9009813, which PET-MAD relaxed first."], "structure_relaxed_by_PET_MAD": {"cell_angstrom": [[5.452, 0.0, 0.0], [0.0, 21.809, 0.0], [0.0, 0.0, 29.418]], "elements": ["O", "O", "O", "O", "O", "O", "O", "O", "Pb", "Pb", "Pb", "Pb", "W", "W", "W", "W", "O", "O", "O", "O", "O", "O", "O", "O", "O", "O", "O", "O", "O", "O", "O", "O", "Pb", "Pb", "Pb", "Pb", "W", "W", "W", "W", "O", "O", "O", "O", "O", "O", "O", "O", "O", "O", "O", "O", "O", "O", "O", "O", "Pb", "Pb", "Pb", "Pb", "W", "W", "W", "W", "O", "O", "O", "O", "O", "O", "O", "O", "O", "O", "O", "O", "O", "O", "O", "O", "Pb", "Pb", "Pb", "Pb", "W", "W", "W", "W", "O", "O", "O", "O", "O", "O", "O", "O", "Cr", "Cr", "Cr", "Cr", "Cr", "Cr", "Cr", "Cr", "Cr", "Cr", "Cr", "Cr", "Cr", "Cr", "Cr", "Cr", "Cr", "Cr", "Cr", "Cr", "Cr", "Cr", "Cr", "Cr", "Cr", "Cr", "Cr", "Cr", "Cr", "Cr", "Cr", "Cr", "Cr", "Cr", "Cr", "Cr", "Cr", "Cr", "Cr", "Cr", "Cr", "Cr", "Cr", "Cr", "Cr", "Cr", "Cr", "Cr", "Cr", "Cr", "Cr", "Cr", "Cr", "Cr", "Cr", "Cr", "Cr", "Cr", "Cr", "Cr", "Cr", "Cr", "Cr", "Cr", "Cr", "Cr", "Cr", "Cr", "Cr", "Cr", "Cr", "Cr"], "positions_angstrom": [[0.745, 4.11, 5.5], [0.745, 9.562, 5.5], [0.745, 15.014, 5.5], [0.745, 20.467, 5.5], [4.527, 1.806, 5.535], [4.527, 7.258, 5.535], [4.527, 12.71, 5.535], [4.527, 18.163, 5.535], [2.811, 0.134, 6.462], [2.811, 5.586, 6.462], [2.811, 11.039, 6.462], [2.811, 16.491, 6.462], [0.048, 2.879, 6.525], [0.048, 8.331, 6.525], [0.048, 13.784, 6.525], [0.048, 19.236, 6.525], [1.441, 1.945, 7.264], [1.441, 7.398, 7.264], [1.441, 12.85, 7.264], [1.441, 18.302, 7.264], [4.336, 3.741, 7.633], [4.336, 9.194, 7.633], [4.336, 14.646, 7.633], [4.336, 20.098, 7.633], [4.264, 0.895, 8.341], [4.264, 6.348, 8.341], [4.264, 11.8, 8.341], [4.264, 17.252, 8.341], [1.381, 4.74, 8.387], [1.381, 10.192, 8.387], [1.381, 15.645, 8.387], [1.381, 21.097, 8.387], [2.777, 2.765, 9.351], [2.777, 8.217, 9.351], [2.777, 13.67, 9.351], [2.777, 19.122, 9.351], [0.021, 21.806, 9.331], [0.021, 5.448, 9.331], [0.021, 10.901, 9.331], [0.021, 16.353, 9.331], [0.785, 1.264, 10.332], [0.785, 6.716, 10.332], [0.785, 12.168, 10.332], [0.785, 17.621, 10.332], [4.668, 4.189, 10.332], [4.668, 9.641, 10.332], [4.668, 15.094, 10.332], [4.668, 20.546, 10.332], [3.518, 1.34, 11.384], [3.536, 6.754, 11.418], [3.571, 12.114, 11.352], [3.575, 17.444, 11.704], [1.922, 4.195, 11.479], [1.988, 9.577, 11.48], [2.005, 14.945, 11.522], [1.866, 20.517, 11.311], [0.005, 2.751, 12.313], [0.009, 8.198, 12.285], [-0.019, 13.562, 12.234], [-0.096, 19.104, 12.302], [2.636, 21.842, 12.244], [2.722, 5.503, 12.398], [2.762, 10.905, 12.383], [2.581, 16.257, 12.575], [1.375, 0.761, 13.258], [1.485, 6.355, 13.368], [1.408, 11.743, 13.208], [1.118, 17.044, 13.178], [4.009, 4.78, 13.402], [4.022, 10.181, 13.425], [3.445, 15.428, 13.947], [3.831, 21.048, 13.282], [4.047, 2.08, 15.033], [3.955, 7.543, 14.928], [3.753, 12.807, 14.401], [3.594, 18.314, 14.629], [1.542, 3.693, 14.607], [1.567, 9.261, 14.844], [1.144, 14.324, 14.821], [0.836, 19.254, 15.02], [-0.255, -0.086, 15.321], [-0.017, 5.593, 15.248], [0.114, 11.134, 15.213], [-0.193, 16.686, 15.319], [2.582, 2.818, 15.762], [2.8, 8.49, 15.934], [2.758, 13.865, 15.423], [2.428, 18.998, 15.81], [1.553, 1.345, 16.17], [1.735, 7.082, 16.773], [2.16, 12.567, 16.757], [1.985, 17.231, 16.656], [3.494, 4.295, 16.746], [3.865, 9.962, 16.685], [3.785, 14.876, 16.639], [3.019, 20.733, 16.123], [4.163, 8.574, 18.198], [5.981, 6.183, 18.182], [7.794, 10.752, 17.97], [4.47, 15.841, 18.169], [6.147, 13.079, 18.079], [7.944, 18.345, 18.179], [4.253, 23.118, 18.285], [5.927, 20.646, 18.263], [7.787, 25.533, 18.192], [6.932, 8.604, 18.197], [3.298, 6.424, 18.033], [5.129, 10.964, 18.175], [6.758, 16.105, 18.123], [3.371, 13.485, 18.089], [5.092, 18.398, 18.249], [6.982, 23.33, 18.023], [3.328, 20.655, 18.002], [5.045, 25.839, 18.076], [6.005, 9.84, 19.977], [7.888, 7.372, 19.977], [4.189, 12.241, 19.912], [6.066, 17.11, 19.972], [7.854, 14.66, 19.884], [4.214, 19.496, 19.992], [5.998, 24.422, 19.949], [7.846, 21.953, 19.912], [4.212, 26.789, 19.945], [5.131, 7.359, 19.984], [6.921, 26.805, 19.961], [3.248, 9.817, 19.966], [5.179, 14.602, 19.938], [6.946, 12.221, 19.922], [3.374, 16.996, 19.976], [5.114, 21.946, 19.925], [6.965, 19.544, 19.986], [3.314, 24.341, 19.969], [4.214, 8.602, 21.836], [6.031, 6.179, 21.836], [7.849, 11.026, 21.836], [4.214, 15.872, 21.836], [6.031, 13.449, 21.836], [7.849, 18.296, 21.836], [4.214, 23.142, 21.836], [6.031, 20.719, 21.836], [7.849, 25.565, 21.836], [6.94, 8.602, 21.836], [3.305, 6.179, 21.836], [5.122, 11.026, 21.836], [6.94, 15.872, 21.836], [3.305, 13.449, 21.836], [5.122, 18.295, 21.836], [6.94, 23.142, 21.836], [3.305, 20.719, 21.836], [5.122, 25.565, 21.836], [6.031, 9.814, 23.918], [7.849, 7.391, 23.918], [4.214, 12.237, 23.918], [6.031, 17.084, 23.918], [7.849, 14.661, 23.918], [4.214, 19.507, 23.918], [6.031, 24.354, 23.918], [7.849, 21.93, 23.918], [4.214, 26.777, 23.918], [5.122, 7.391, 23.918], [6.94, 26.777, 23.918], [3.305, 9.814, 23.918], [5.122, 14.66, 23.918], [6.94, 12.237, 23.918], [3.305, 17.084, 23.918], [5.122, 21.93, 23.918], [6.94, 19.507, 23.918], [3.305, 24.354, 23.918]]}, "structure_relaxed_by_DFT": {"cell_angstrom": [[5.452, 0.0, 0.0], [0.0, 21.809, 0.0], [0.0, 0.0, 29.418]], "elements": ["O", "O", "O", "O", "O", "O", "O", "O", "Pb", "Pb", "Pb", "Pb", "W", "W", "W", "W", "O", "O", "O", "O", "O", "O", "O", "O", "O", "O", "O", "O", "O", "O", "O", "O", "Pb", "Pb", "Pb", "Pb", "W", "W", "W", "W", "O", "O", "O", "O", "O", "O", "O", "O", "O", "O", "O", "O", "O", "O", "O", "O", "Pb", "Pb", "Pb", "Pb", "W", "W", "W", "W", "O", "O", "O", "O", "O", "O", "O", "O", "O", "O", "O", "O", "O", "O", "O", "O", "Pb", "Pb", "Pb", "Pb", "W", "W", "W", "W", "O", "O", "O", "O", "O", "O", "O", "O", "Cr", "Cr", "Cr", "Cr", "Cr", "Cr", "Cr", "Cr", "Cr", "Cr", "Cr", "Cr", "Cr", "Cr", "Cr", "Cr", "Cr", "Cr", "Cr", "Cr", "Cr", "Cr", "Cr", "Cr", "Cr", "Cr", "Cr", "Cr", "Cr", "Cr", "Cr", "Cr", "Cr", "Cr", "Cr", "Cr", "Cr", "Cr", "Cr", "Cr", "Cr", "Cr", "Cr", "Cr", "Cr", "Cr", "Cr", "Cr", "Cr", "Cr", "Cr", "Cr", "Cr", "Cr", "Cr", "Cr", "Cr", "Cr", "Cr", "Cr", "Cr", "Cr", "Cr", "Cr", "Cr", "Cr", "Cr", "Cr", "Cr", "Cr", "Cr", "Cr"], "positions_angstrom": [[0.745, 4.11, 5.5], [0.745, 9.562, 5.5], [0.745, 15.014, 5.5], [0.745, 20.467, 5.5], [4.527, 1.806, 5.535], [4.527, 7.258, 5.535], [4.527, 12.71, 5.535], [4.527, 18.163, 5.535], [2.811, 0.134, 6.462], [2.811, 5.586, 6.462], [2.811, 11.039, 6.462], [2.811, 16.491, 6.462], [0.048, 2.879, 6.525], [0.048, 8.331, 6.525], [0.048, 13.784, 6.525], [0.048, 19.236, 6.525], [1.441, 1.945, 7.264], [1.441, 7.398, 7.264], [1.441, 12.85, 7.264], [1.441, 18.302, 7.264], [4.336, 3.741, 7.633], [4.336, 9.194, 7.633], [4.336, 14.646, 7.633], [4.336, 20.098, 7.633], [4.264, 0.895, 8.341], [4.264, 6.348, 8.341], [4.264, 11.8, 8.341], [4.264, 17.252, 8.341], [1.381, 4.74, 8.387], [1.381, 10.192, 8.387], [1.381, 15.645, 8.387], [1.381, 21.097, 8.387], [2.777, 2.765, 9.351], [2.777, 8.217, 9.351], [2.777, 13.67, 9.351], [2.777, 19.122, 9.351], [0.021, 21.806, 9.331], [0.021, 5.448, 9.331], [0.021, 10.901, 9.331], [0.021, 16.353, 9.331], [0.785, 1.264, 10.332], [0.785, 6.716, 10.332], [0.785, 12.168, 10.332], [0.785, 17.621, 10.332], [4.668, 4.189, 10.332], [4.668, 9.641, 10.332], [4.668, 15.094, 10.332], [4.668, 20.546, 10.332], [3.55, 1.315, 11.28], [3.583, 6.762, 11.344], [3.601, 12.111, 11.216], [3.522, 17.516, 11.559], [1.935, 4.235, 11.374], [1.978, 9.565, 11.392], [1.899, 15.052, 11.363], [1.863, 20.531, 11.235], [0.008, 2.756, 12.401], [0.017, 8.175, 12.369], [-0.004, 13.57, 12.314], [-0.115, 19.124, 12.401], [2.669, 21.837, 12.174], [2.758, 5.506, 12.328], [2.822, 10.888, 12.264], [2.544, 16.318, 12.44], [1.435, 0.792, 13.189], [1.539, 6.361, 13.312], [1.556, 11.763, 13.162], [1.15, 17.084, 13.206], [4.024, 4.736, 13.315], [4.081, 10.184, 13.307], [3.496, 15.398, 13.694], [3.855, 21.028, 13.21], [4.132, 2.105, 14.583], [4.046, 7.405, 14.607], [3.978, 12.885, 14.375], [3.632, 18.237, 14.491], [1.567, 3.625, 14.416], [1.735, 9.244, 14.815], [1.181, 14.284, 14.474], [1.041, 19.652, 14.618], [-0.113, 0.016, 15.315], [0.06, 5.504, 15.289], [0.322, 11.249, 15.301], [-0.2, 16.475, 15.427], [2.721, 2.766, 15.476], [3.026, 8.391, 15.701], [2.796, 13.954, 15.173], [2.502, 19.145, 15.536], [1.796, 1.274, 15.949], [1.901, 7.074, 16.615], [2.292, 12.726, 16.642], [1.529, 17.807, 16.593], [3.625, 4.147, 16.478], [4.269, 9.664, 16.348], [3.14, 15.156, 16.69], [3.296, 20.726, 15.929], [4.24, 8.693, 18.127], [6.101, 6.238, 18.065], [7.806, 11.06, 18.014], [4.38, 15.9, 18.09], [6.138, 13.353, 17.963], [8.046, 18.331, 18.156], [4.362, 23.164, 18.126], [6.155, 20.746, 18.141], [7.942, 25.596, 18.076], [7.029, 8.597, 18.138], [3.378, 6.38, 18.0], [5.152, 10.989, 18.11], [7.068, 15.844, 18.009], [3.509, 13.48, 18.038], [5.319, 18.241, 17.987], [7.135, 23.244, 17.882], [3.393, 20.664, 17.891], [5.185, 25.695, 17.949], [6.122, 9.831, 20.126], [7.964, 7.422, 20.141], [4.313, 12.261, 20.094], [6.167, 17.092, 20.111], [7.969, 14.666, 20.098], [4.339, 19.521, 20.104], [6.158, 24.406, 20.078], [7.974, 21.96, 20.079], [4.317, 26.824, 20.082], [5.214, 7.418, 20.116], [7.041, 26.815, 20.081], [3.371, 9.847, 20.128], [5.258, 14.666, 20.083], [7.035, 12.252, 20.105], [3.453, 17.097, 20.107], [5.245, 21.96, 20.096], [7.082, 19.525, 20.117], [3.405, 24.396, 20.099], [4.327, 8.626, 22.162], [6.144, 6.203, 22.162], [7.962, 11.049, 22.162], [4.327, 15.896, 22.162], [6.144, 13.472, 22.162], [7.962, 18.319, 22.162], [4.327, 23.166, 22.162], [6.144, 20.742, 22.162], [7.962, 25.589, 22.162], [7.053, 8.626, 22.162], [3.418, 6.203, 22.162], [5.235, 11.049, 22.162], [7.053, 15.896, 22.162], [3.418, 13.472, 22.162], [5.235, 18.319, 22.162], [7.053, 23.166, 22.162], [3.418, 20.742, 22.162], [5.235, 25.589, 22.162], [6.144, 9.838, 24.244], [7.962, 7.414, 24.244], [4.327, 12.261, 24.244], [6.144, 17.107, 24.244], [7.962, 14.684, 24.244], [4.327, 19.531, 24.244], [6.144, 24.377, 24.244], [7.962, 21.954, 24.244], [4.327, 26.8, 24.244], [5.235, 7.414, 24.244], [7.053, 26.8, 24.244], [3.418, 9.838, 24.244], [5.235, 14.684, 24.244], [7.053, 12.261, 24.244], [3.418, 17.107, 24.244], [5.235, 21.954, 24.244], [7.053, 19.531, 24.244], [3.418, 24.377, 24.244]]}, "notes_on_the_results": {"warnings": ["The ceramic's top, from which the height is taken, is at its highest O, and 0.48 Å above the bare face's. Of the atoms in its outer 1 Å, 6 of 8 O have risen by 0.14 to 0.48 Å, 3 of 3 W have risen by 0.31 to 0.54 Å, 1 of 4 Pb has risen by 0.17 Å and 2 of 8 O have sunk by 0.22 to 0.28 Å. The rest have kept their heights within 0.1 Å.", "The ceramic itself would cleave for less than the work of adhesion, at 1.04 J/m²."]}, "run_times": ["search of a film's placings with PET-MAD (168 atoms): 313 s on 16 vCPUs (AMD EPYC).", "r²SCAN+rVV10 relaxation of a slab in our DFT code (168 atoms): 4,712 s on 60 vCPUs (Intel Xeon).", "r²SCAN+rVV10 relaxation of a slab in our DFT code, 5 runs (72 to 96 atoms): 70 to 808 s each on 16 vCPUs (AMD EPYC, Intel Xeon).", "r²SCAN+rVV10 levels of a slab in our DFT code (168 atoms): 186 s on 60 vCPUs (AMD EPYC)."]}